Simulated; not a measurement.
{"formula": "Ba8AuZn2", "space_group": "C2/m", "property": "plasma frequency and Fermi velocity", "method": {"name": "r²SCAN", "program": "The DFT code and BoltzTraP2 26.3.1", "known_error": "In our tests on 28 metals, its plasma frequencies missed the measured ones by 13% in the median and were mostly too high, most of all in the magnets Fe and FeSn, at 1.7 and 2.6 times the measured."}, "notes": ["BoltzTraP2 interpolated the bands from 761 irreducible k-points. The sums over the Fermi surface are at 300 K, without spin–orbit coupling. The plasma frequency is Drude's, unscreened. All electrons are taken to have one mean free path λ, which isn't calculated. Correlations that make electrons heavier are left out.", "These are the figures of the magnetic order that is given, and can change much with that order.", "The remaining notes are on the crystal's structure and ground state.", "r²SCAN can give a metal moments that are too large, or that the real one lacks, and can choose the wrong order."], "structure": {"cell": {"a": 21.966, "b": 4.57, "c": 11.258, "beta": 93.25}, "sites": [["Ba", "4i", 0.0969, 0, 0.5434], ["Ba", "4i", 0.1511, 0, 0.9719], ["Ba", "4i", 0.2734, 0, 0.6849], ["Ba", "4i", 0.4908, 0, 0.7976], ["Au", "2a", 0, 0, 0], ["Zn", "4i", 0.3392, 0, 0.2592]], "relaxed_in": "r²SCAN", "starting_structure": "a calculated one from the Alexandria database"}, "values": {"plasma_frequency_eV": 1.46, "rms_fermi_velocity_1e5_m_per_s": 2.23, "resistivity_times_mean_free_path_1e-16_ohm_m2": 55.9, "lowest_plasma_frequency_eV": 1.19, "highest_plasma_frequency_eV": 1.73, "resistivity_times_mean_free_path_along_best_axis_1e-16_ohm_m2": 42.9, "resistivity_times_mean_free_path_along_worst_axis_1e-16_ohm_m2": 77.3, "spin_polarisation_of_current_percent": -8}, "ground_state": {"method": "r²SCAN", "program": "dft", "energy_above_hull_meV_per_atom": 38, "magnetic_order": "ferromagnetic", "kind_of_order_is_decided_in_this_method": false}, "notes_on_the_results": {"notes": ["The plasma frequency is 1.73 eV along b, 1.42 normal to the ab plane and 1.19 along a, with a root mean square of 1.46.", "The resistivity times λ is 42.9 × 10⁻¹⁶ Ω m² along b, 57.3 normal to the ab plane and 77.3 along a, with a harmonic mean of 55.9.", "The mean plasma frequency is 0.99 eV for the majority spin and 1.07 eV for the minority spin, which add in squares. In these sums the two spins have 0.39 and 0.45 states per eV and atom, with root-mean-square velocities of 2.21 and 2.25 × 10⁵ m/s. With one relaxation time, the current's spin polarisation is 8%, in favour of the minority spin."]}, "run_times": {"this_property": ["r²SCAN single point with band energies, 7 runs (11 atoms, 150 k-points, spin-polarised): from 70 s (bands at 48 k-points) to 2.9 min (bands at 761 k-points) on 16 vCPUs (AMD EPYC), summing to 13 min.", "BoltzTraP2, band interpolation and Boltzmann transport, 4 runs (11 atoms, 17 bands): from 4 s (48 irreducible k-points) to 8 s (761 irreducible k-points) on 4 vCPUs (AMD EPYC), summing to 21 s.", "Together these used 3.6 vCPU-hours."]}}